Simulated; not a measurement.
{"formula": "Fe5Ir4", "space_group": "I4/mmm", "property": "magnetic moments under pressure", "method": {"name": "r²SCAN, from cells of slightly less and more volume with the shape and atoms relaxed, at 0 K", "program": "dft", "known_error": "In our tests of r²SCAN on three strongly magnetic metals, the net moment's fall with pressure was within 12% of the measured one in two of them, but three times too small in YFe₂, and in 29 crystals whose d ln m/d ln V was 1 or more, another meta-GGA found no magnetic order in half, and typically differed by a factor of two in the rest."}, "notes": ["The values leave out spin–orbit coupling.", "The remaining notes are on the crystal's structure and ground state.", "r²SCAN puts the magnetic metals Cr, Fe and Co too low in energy beside many of their compounds, so one that has been made can seem unstable, most of all where that element is among its competing phases.", "r²SCAN can give a metal moments that are too large, or that the real one lacks, and can choose the wrong order."], "caution": "The crystal's structure or ground state is in some doubt; see the notes after the results.", "structure": {"cell": {"a": 8.178, "c": 3.552}, "sites": [["Fe", "2a", 0, 0, 0], ["Fe", "8i", 0.3333, 0, 0], ["Ir", "8h", 0.3368, 0.3368, 0]], "relaxed_in": "r²SCAN", "starting_structure": "a calculated one from the Alexandria database"}, "values": {"log_moment_slope_with_log_volume": 0.77, "hydrostatic_bulk_modulus_GPa": 228}, "ground_state": {"method": "r²SCAN", "program": "dft", "energy_above_hull_meV_per_atom": 138, "magnetic_order": "antiferromagnetic"}, "notes_on_the_results": {"notes": ["With 2% less and more volume (steps of 0.02 in ln V), and the shape and atoms relaxed, in the same magnetic order, the pressure changes by +4.77 and −4.36 GPa, which is a bulk modulus of 228 GPa. Each 1% of volume changes a by 0.35% and c by 0.30%.", "The integral of the spin density's size, which is 1.86 μB per atom, changes by −1.59% when squeezed and by +1.50% when stretched, so d ln m/d ln V is 0.77.", "The remaining notes are on the crystal's structure and ground state.", "In its magnetic order, a distortion strains the crystal by up to 0.6% and shifts atoms by up to 0.01 Å, which is averaged out in the structure that is given."]}, "run_times": {"this_property": ["r²SCAN relaxation in a fixed cell, 6 runs (18 atoms, 400 k-points, spin-polarised): from 29 s (4 steps) to 57 s (5 steps) on 16 vCPUs (AMD EPYC), summing to 4.4 min."]}}